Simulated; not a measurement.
{"formula": "Ta4Rh5Ga", "space_group": "Pmmm", "property": "plasma frequency and Fermi velocity", "method": {"name": "r²SCAN", "program": "The DFT code and BoltzTraP2 26.3.1", "known_error": "In our tests on 28 metals, its plasma frequencies missed the measured ones by 13% in the median and were mostly too high, most of all in the magnets Fe and FeSn, at 1.7 and 2.6 times the measured."}, "notes": ["BoltzTraP2 interpolated the bands from 1624 irreducible k-points. The sums over the Fermi surface are at 300 K, without spin–orbit coupling. The plasma frequency is Drude's, unscreened. All electrons are taken to have one mean free path λ, which isn't calculated. Correlations that make electrons heavier are left out."], "structure": {"cell": {"a": 2.852, "b": 3.739, "c": 14.358}, "sites": [["Ta", "2q", 0, 0, 0.0996], ["Ta", "2q", 0, 0, 0.3036], ["Rh", "1f", 0.5, 0.5, 0], ["Rh", "2t", 0.5, 0.5, 0.202], ["Rh", "2t", 0.5, 0.5, 0.4045], ["Ga", "1c", 0, 0, 0.5]], "relaxed_in": "r²SCAN", "starting_structure": "a calculated one from the Alexandria database"}, "values": {"plasma_frequency_eV": 5.47, "rms_fermi_velocity_1e5_m_per_s": 5.12, "resistivity_times_mean_free_path_1e-16_ohm_m2": 9.08, "lowest_plasma_frequency_eV": 3.0, "highest_plasma_frequency_eV": 6.71, "resistivity_times_mean_free_path_along_best_axis_1e-16_ohm_m2": 6.03, "resistivity_times_mean_free_path_along_worst_axis_1e-16_ohm_m2": 27.6}, "ground_state": {"method": "r²SCAN", "program": "dft", "energy_above_hull_meV_per_atom": 70, "magnetic_order": "none"}, "notes_on_the_results": {"notes": ["The plasma frequency is 6.71 eV along a, 5.97 along b and 3.00 along c, with a root mean square of 5.47. On their own k-mesh, these sums have 0.67 states per eV and atom at the Fermi level.", "The resistivity times λ is 6.03 × 10⁻¹⁶ Ω m² along a, 7.78 along b and 27.6 along c, with a harmonic mean of 9.08."]}, "run_times": {"this_property": ["r²SCAN single point with band energies, 8 runs (10 atoms, 280 k-points): from 14 s (bands at 252 k-points) to 25 s (bands at 812 k-points) on 16 vCPUs (AMD EPYC), summing to 2.7 min.", "BoltzTraP2, band interpolation and Boltzmann transport, 4 runs (10 atoms, 11 bands): from 6 s (252 irreducible k-points) to 23 s (1,624 irreducible k-points) on 4 vCPUs (AMD EPYC), summing to 45 s.", "Together these used 46 vCPU-minutes."]}}